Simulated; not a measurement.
{"formula": "CsAmS4", "space_group": "P4/nbm", "property": "band gap", "method": {"name": "HSE06, without phonons or spin–orbit coupling", "program": "our DFT code", "known_error": "We have no test on such magnets, and in our tests on four magnetic dioxides of actinides HSE06 missed the measured gap by 0.3 eV on average."}, "notes": ["The least direct gap is taken within one spin.", "With americium this gap may depend on the code: in our one test, of its diiodide, VASP's was 0.4 eV narrower than our DFT code's.", "HSE06's band edges were sought on its k-mesh, at points where the ground state's bands lie at or near their edges, and where its own levels pointed to a narrower gap. So a place that symmetry doesn't fix is usually taken from those bands, and is only rough.", "HSE06 with spin–orbit coupling isn't set up here for magnets.", "Spin–orbit coupling, which is left out, splits a partly filled f shell, and may change this gap markedly.", "Coordinates of k are in the reciprocal axes of the conventional cell.", "The remaining notes are on the crystal's structure and ground state.", "Nearly all the compounds of Am from which the hull is built are copies of like elements' compounds, so a missing competing phase is likelier than usual.", "A partly filled 5f shell has several states in r²SCAN, and a calculation can end in one that is up to 0.1 eV per atom above the lowest, with another gap and another ranking of the magnetic orders. In our tests against measurement, r²SCAN bound trivalent americium too weakly, by about 0.8 eV for each Am atom, and tetravalent by 0.4. So it can make americium divalent where it really isn't.", "The ground state's moments on americium are the spins alone, without the orbital moments that spin–orbit coupling brings. In trivalent americium, the usual kind, the orbital moment cancels the spin, so americium may really have no moment.", "r²SCAN puts the filled 5f levels of americium too high and the empty ones too low, which can close a gap, and then makes its magnetic order unreliable.", "The ground state's two gaps alone don't show whether spin–orbit coupling has inverted the bands.", "r²SCAN+rVV10 can give a metal moments that are too large, or that the real one lacks, and can choose the wrong order."], "caution": "The crystal's structure or ground state is in some doubt; see the notes after the results.", "structure": {"origin_choice": 2, "cell": {"a": 5.99, "c": 8.665}, "sites": [["Cs", "2a", 0.25, 0.25, 0], ["Am", "2b", 0.25, 0.25, 0.5], ["S", "8m", 0.1265, 0.8735, 0.3077]], "relaxed_in": "r²SCAN+rVV10", "starting_structure": "a guess, made by putting other elements into another crystal's structure, with its cell estimated from like compounds, by learned potentials and a fit to DFT's volumes"}, "values": {"band_gap_eV": 1.32, "gap_type": "between opposite spins", "valence_top_at": "Γ", "conduction_bottom_at": "near k = (0.28, 0, 0.07)", "least_direct_gap_eV": 1.47, "least_direct_gap_at": "near k = (0.25, 0.25, 0.5)", "band_gap_with_spin_orbit_eV": null}, "ground_state": {"method": "r²SCAN+rVV10", "program": "our DFT code", "energy_above_hull_meV_per_atom": 13, "band_gap_eV": 0.0, "band_gap_with_spin_orbit_eV": 0.1, "magnetic_order": "ferromagnetic", "kind_of_order_is_decided_in_this_method": false}, "notes_on_the_results": {"notes": ["The valence top is in the minority spin, and the conduction bottom in the other.", "At their nearest, the two edges' k-points lie 0.30 Å⁻¹ apart.", "The structure was relaxed as a metal's, since r²SCAN+rVV10 leaves it no gap.", "The remaining notes are on the crystal's structure and ground state.", "The magnetic order is undecided, since the lowest states are too close to rank with confidence."]}, "run_times": {"this_property": ["Our DFT code, HSE06 single point with band energies (12 atoms, 64 k-points, bands at 6 k-points, spin-polarised): 11 min on 16 vCPUs (Intel Xeon).", "Our DFT code, HSE06 single point with band energies (12 atoms, 64 k-points, bands at 6 k-points, spin-polarised): 3.7 min on 32 vCPUs (Intel Xeon).", "Our DFT code, PBEsol+U single point, 2 runs (12 atoms, 8 k-points, spin-polarised): 11 to 70 s each on 4 vCPUs (Intel Xeon).", "Our DFT code, PBEsol+U search for the lowest filling of the orbitals (12 atoms, 8 k-points, spin-polarised, light settings): 2.3 min on 4 vCPUs (Intel Xeon).", "Together these used 5.1 vCPU-hours."]}}